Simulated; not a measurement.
{"formula": "SrLu2O4", "space_group": "Fd-3m", "property": "lattice thermal conductivity", "of": {"temperature_K": 600}, "method": {"name": "the phonons' Boltzmann equation with three-phonon, four-phonon and isotope scattering, and wave-like tunnelling between branches, on forces from r²SCAN", "program": "The DFT code, phono3py 4.13 and FourPhonon 1.3, with our own scripts for the force constants", "known_error": "In our test of r²SCAN near 300 K on 7 crystals with such strongly damped phonons, it was typically a factor of 1.4 from the measured value, and mostly too low."}, "notes": ["The crystal is taken as perfectly ordered, and any mixing of its elements on one kind of site, as in a solid solution, would usually lower the conductivity, and greatly if their masses differ widely.", "The conductivity is a mean over directions, for the perfect lattice as it is at 0 K, whether or not that survives to this temperature.", "The force constants were fitted to the forces in 44 randomly displaced supercells, with Born charges found by perturbation theory with r²SCAN.", "The strongest bonds set the cubic forces' share, which says little of a loosely held atom.", "The carriers' medians are weighted by the heat that each mode carries, and that of the free path needn't be the product of the other two. These medians follow whichever modes still carry the heat, so more scattering can raise them.", "Branches are counted from the lowest at each wavevector.", "The phonons' mesh has 729 wavevectors, and a listed mode's share of the heat is that of all its equivalent wavevectors together. The modes nearest Γ also stand for the longer waves that the mesh misses, so their shares, and those of the lowest frequencies, depend on the mesh.", "Tunnelling between branches is in the conductivity, and is left out of the shares of the heat and of the medians.", "Wavevectors q are in the reciprocal axes of the conventional cell.", "The remaining notes are on the crystal's structure and ground state.", "The gap in r²SCAN is typically 20 to 30% too narrow, by our tests."], "caution": "Some of these results are doubtful; see the notes after them.", "values": {"conductivity_W_per_m_K": 5.8, "isotopically_pure_conductivity_W_per_m_K": 5.8, "conductivity_in_100_nm_grains_W_per_m_K": 3.6, "frequency_below_which_heat_is_carried_in_100_nm_grains_cm-1": {"50%": 58, "90%": 163}, "percent_of_heat_by_the_lowest_three_branches_in_100_nm_grains": 72, "lattice_thermal_diffusivity_mm2_per_s": 2.3, "isochoric_heat_capacity_MJ_per_m3_K": 2.49, "heat_carriers": {"median_free_path_nm": 56, "median_speed_km_per_s": 2.5, "median_lifetime_ps": 20, "percent_of_heat_capacity_that_carries_half_the_heat": 0.68}, "frequency_below_which_heat_is_carried_cm-1": {"50%": 45, "90%": 124}, "percent_of_heat_by_frequency_cm-1": {"0 to 20": 7, "20 to 40": 35, "40 to 60": 24, "60 to 80": 16, "80 to 100": 4, "100 to 120": 3, "120 to 140": 2, "140 to 160": 2, "160 to 180": 2, "over 180": 5}, "percent_of_heat_by_branch": {"1": 25, "2": 31, "3": 27, "4": 1, "5": 1, "6": 4, "7 to 42": 11}, "modes_that_carry_the_most_heat": [{"branch": 3, "at": "q = (1/9, 1/9, 1/9)", "equivalent_wavevectors": 8, "frequency_cm-1": 35, "speed_km_per_s": 5.2, "lifetime_ps": 54, "percent_of_heat": 10.0}, {"branch": 3, "at": "q = (2/9, 0, 0)", "equivalent_wavevectors": 6, "frequency_cm-1": 36, "speed_km_per_s": 4.7, "lifetime_ps": 50, "percent_of_heat": 5.3}, {"branch": 3, "at": "q = (1/3, 1/9, 1/9)", "equivalent_wavevectors": 24, "frequency_cm-1": 62, "speed_km_per_s": 4.4, "lifetime_ps": 15, "percent_of_heat": 4.2}, {"branch": 3, "at": "q = (2/9, 2/9, 0)", "equivalent_wavevectors": 12, "frequency_cm-1": 54, "speed_km_per_s": 4.5, "lifetime_ps": 23, "percent_of_heat": 3.7}, {"branch": 2, "at": "q = (1/9, 1/9, 1/9)", "equivalent_wavevectors": 8, "frequency_cm-1": 15, "speed_km_per_s": 2.1, "lifetime_ps": 120, "percent_of_heat": 3.7}, {"branch": 1, "at": "q = (1/9, 1/9, 1/9)", "equivalent_wavevectors": 8, "frequency_cm-1": 15, "speed_km_per_s": 2.1, "lifetime_ps": 120, "percent_of_heat": 3.7}, {"branch": 1, "at": "q = (1/3, 1/9, 1/9)", "equivalent_wavevectors": 24, "frequency_cm-1": 31, "speed_km_per_s": 2.8, "lifetime_ps": 30, "percent_of_heat": 3.4}, {"branch": 2, "at": "q = (1/3, 1/9, 1/9)", "equivalent_wavevectors": 24, "frequency_cm-1": 33, "speed_km_per_s": 2.4, "lifetime_ps": 34, "percent_of_heat": 3.0}], "heat_capacity_weighted_anharmonic_linewidth_percent_of_frequency": 4.1, "cubic_forces_at_classical_thermal_displacements_percent_of_harmonic": 22, "four_phonon_percent_of_heat_carrying_phonons_scattering": 7, "tunnelling_percent_of_conductivity": 9}, "structure": {"origin_choice": 2, "cell": {"a": 9.608}, "sites": [["Sr", "8a", 0.125, 0.125, 0.125], ["Lu", "16d", 0.5, 0.5, 0.5], ["O", "32e", 0.2677, 0.2677, 0.2677]], "relaxed_in": "r²SCAN", "starting_structure": "a calculated one from the Alexandria database"}, "ground_state": {"method": "r²SCAN", "program": "dft", "energy_above_hull_meV_per_atom": 39, "magnetic_order": "none"}, "notes_on_the_results": {"notes": ["The conductivity would be 7% higher without four-phonon scattering, and 1% lower in the relaxation-time approximation.", "Our own correction for the longest sound waves, which phono3py's mesh samples poorly, gives 13% of the conductivity.", "The grains' walls are taken to scatter every phonon. The conductivity in grains includes 0.47 W/(m K) of tunnelling, which was calculated again with the walls' scattering added to the modes' widths.", "Tunnelling isn't calculated again for the mean values without four-phonon scattering and with one isotope of each element, but is held at 0.51 W/(m K).", "By the fitted force constants, the lowest optical mode at Γ is 80 cm⁻¹, with 96% of its kinetic energy on Lu; and the lowest mode of the waves that double the cell, at L, is 50 cm⁻¹, moving the atoms mostly across the wavevector, with 78% of its kinetic energy on Lu and 12% on O. A mode can be low because its atoms are heavy, so these shares needn't show which atom is held most loosely.", "At 600 K its phonons are strongly damped. Heat then also shifts their frequencies, which is left out, and can change the value by a third or more.", "A separate calculation of its harmonic spectrum, by frozen waves, found no imaginary mode at its own wavevectors.", "The remaining notes are on the crystal's structure and ground state.", "The crystal lies 39 meV per atom above another structure of this formula, one from the Materials Project in space group Pnma."]}, "run_times": {"this_property": ["Drawing of randomly displaced supercells: 1 s on 4 vCPUs (AMD EPYC).", "r²SCAN single point, 36 runs: from 15 s (42 atoms, 4 k-points) to 34 s (42 atoms, 9 k-points) on 4 vCPUs (AMD EPYC), summing to 13 min.", "r²SCAN single point, 12 runs (70 atoms): from 10 s (4 k-points) to 22 s (2×2×2 k-mesh) on 16 vCPUs (AMD EPYC), summing to 2.7 min.", "r²SCAN DFPT permittivity and Born charges with their ground state (14 atoms, 4×4×4 k-mesh, further k-points of its own for the field's response): 12 s on 16 vCPUs (AMD EPYC).", "phono3py and FourPhonon, phonon Boltzmann transport with three-phonon scattering and randomly sampled four-phonon processes, after a fit of force constants to given forces (14 atoms, 729 three-phonon q-points): 90 s on 16 vCPUs (AMD EPYC).", "Together these used 2.1 vCPU-hours."]}}